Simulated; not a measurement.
{"formula": "MnSnBr4", "space_group": "C2/m", "property": "magnetic ordering temperature, exchange couplings and magnons", "method": {"name": "r²SCAN+U+rVV10 (U = 1.7 eV on Mn) fit to collinear orders' energies, with a classical Monte Carlo", "program": "The DFT code and UppASD 6.0.2", "known_error": "On oxides and fluorides with a U it was mostly too low, and came within a quarter of the measured ordering temperature for 7 of 9 in our first test but only 1 of 11 in a second, where it gave 0.1 to 2 times the measured one, and it was far too high for a ferromagnetic iodide."}, "notes": ["The couplings are from the energies of collinear orders, with the relaxed crystal held. 16 runs were made, in cells of up to 24 atoms. The k-meshes have 12 to 36 points.", "The Curie–Weiss temperature is much rougher than an ordering temperature, and can have the wrong sign where couplings compete.", "With the same couplings, quantum spins S would have mean-field and Curie–Weiss temperatures (S + 1)/S times as large as these classical ones.", "With a U the couplings and magnons may still be too strong. Classical spins order too low, which can hide that in the temperature.", "The values leave out spin–orbit coupling.", "The remaining notes are on the crystal's structure and ground state.", "In our tests on five chlorides and bromides, the gap in r²SCAN with a U was up to 1.5 eV too narrow.", "r²SCAN+U+rVV10 can choose the wrong magnetic order, or give one to a crystal that really has none."], "caution": "Some of these results are doubtful; see the notes after them.", "values": {"neel_temperature_K": null}, "structure": {"cell": {"a": 14.281, "b": 4.029, "c": 7.253, "beta": 118.82}, "sites": [["Mn", "2a", 0, 0, 0], ["Sn", "2d", 0, 0.5, 0.5], ["Br", "4i", 0.1278, 0, 0.8237], ["Br", "4i", 0.3777, 0, 0.7368]], "relaxed_in": "r²SCAN+U+rVV10 (U = 1.7 eV on Mn)", "starting_structure": "a calculated one from the Alexandria database"}, "ground_state": {"method": "r²SCAN+U+rVV10", "program": "dft", "energy_above_hull_meV_per_atom": 43, "magnetic_order": "antiferromagnetic"}, "notes_on_the_results": {"notes": ["The fit is too poor for any of the figures below to be given as a value. Such a misfit comes from couplings of more than two spins, from orbitals that are filled differently in different orders, or from longer couplings than could be fitted.", "They are fitted to E = −Σ J e·e over pairs of unit vectors, so a positive J favours parallel spins. There are 5 couplings, out to 8.1 Å, which take in those of longer bonds. Of the couplings, 3 are too small to tell from none, and taken as none. The fit misses the energies by 0.26 meV per spin, where those energies span 1.1 meV per spin. The spins are Mn 5.0 μB, by the orders' net moments.", "The chief couplings in meV, each with the first atom's number of such neighbours and how their spins lie: Mn–Mn +0.28 (2 at 4.03 Å, parallel), −0.20 (4 at 7.42 Å, opposed).", "All of one atom's couplings add up to: Mn +1.35 meV. In such a sum each counts as positive where it favours this order. In the model, parallel spins lie 0.79 meV per spin above this order, with the structure held.", "In the model this order is stable against every small turn, so no spiral, canting or other order lies lower.", "In a classical Monte Carlo (UppASD) it orders at 2.4 K, against 5.2 K in mean field. In one direction its order has next to no stiffness, since its layers or chains are hardly coupled or since couplings cancel, and a lone layer or chain of such spins never quite orders. So the Monte Carlo's figure is only an estimate: the temperature at which the order spreads across the finite sample that was simulated, or across one of its layers. Whether and where the real crystal orders would depend on its anisotropy and on quantum fluctuations, which are left out. The Curie–Weiss temperature is −0.87 K for these classical spins.", "Magnons, by UppASD's linear spin-wave theory without anisotropy: their band is 0.76 meV wide, and long waves travel at 0.34 km/s in the fastest direction. The long waves' speed in the slowest direction couldn't be settled."]}, "run_times": {"this_property": ["r²SCAN+U+rVV10 single point, 6 runs (12 atoms, spin-polarised): from 18 s (36 k-points) to 27 s (24 k-points) on 4 vCPUs (Intel Xeon), summing to 2.3 min.", "r²SCAN+U+rVV10 single point, 10 runs (spin-polarised): from 8 s (12 atoms, 3×3×3 k-mesh) to 25 s (24 atoms, 18 k-points) on 16 vCPUs (Intel Xeon), summing to 2.3 min.", "UppASD, classical Heisenberg Monte Carlo temperature scan with the model's ground state and spin waves (2 spins and 6 couplings per cell, supercells of some thousands of spins): 31 s on 16 vCPUs (AMD EPYC).", "Together these used 54 vCPU-minutes."]}}